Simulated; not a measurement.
{"formula": "Sc2VB6", "space_group": "P6/mmm", "property": "electric field gradients and quadrupole couplings", "method": {"name": "r²SCAN", "program": "dft", "known_error": "In our tests on 74 crystals, none a known magnet or with a U, 83 quadrupole couplings lay typically 10% from the measured ones, but small ones can be far off, and in four salts with nearly degenerate d orbitals Fe's Mössbauer splittings were mostly 1.6 to 3 times too large."}, "notes": ["The gradients are for atoms at rest. Vzz is the tensor's principal value of largest size. A coupling is the size of eQVzz/h, for the isotope's tabulated quadrupole moment Q (Stone, IAEA, INDC(NDS)-0833, 2021).", "The gradients are those of the magnetic state, whose order, uneven filling of the orbitals or slight distortion can give a site a gradient or an asymmetry that the structure's symmetry forbids. Where it makes a site's atoms differ, the largest is given. An NQR line leaves out the hyperfine field of that order, which would split it."], "caution": "Some of these results are doubtful; see the notes after them.", "structure": {"cell": {"a": 5.326, "c": 3.382}, "sites": [["Sc", "2c", "1/3", "2/3", 0], ["V", "1a", 0, 0, 0], ["B", "6k", 0.3268, 0, 0.5]], "relaxed_in": "r²SCAN", "starting_structure": "a calculated one from the Alexandria database"}, "values": {"sites": {"Sc": {"Vzz_1e21_V_per_m2": 0.69, "asymmetry": 0.0, "isotope": "45Sc", "quadrupole_coupling_size_MHz": 3.69, "highest_NQR_line_MHz": 0.791}, "V": {"Vzz_1e21_V_per_m2": 2.59, "asymmetry": 0.0, "isotope": "51V", "quadrupole_coupling_size_MHz": 3.25, "highest_NQR_line_MHz": 0.697}, "B": {"Vzz_1e21_V_per_m2": -0.64, "asymmetry": 0.79, "Vzz_axis": "at right angles to c", "isotope": "11B", "quadrupole_coupling_size_MHz": 0.624, "highest_NQR_line_MHz": 0.343}}}, "ground_state": {"method": "r²SCAN", "program": "dft", "energy_above_hull_meV_per_atom": 12, "magnetic_order": "antiferromagnetic"}, "notes_on_the_results": {"notes": ["By Löwdin's projections, B's p orbital along the axis of Vzz holds 0.90 electrons, and the two across it 0.88 each on average. These counts move charge from anions to cations, so they compare only between sites with like neighbours, and to about 0.03 electron. In our tests an imbalance of under 0.2 electron followed the gradient poorly.", "At Sc and V, a coarser mesh of k-points may change the gradient by up to a quarter, or by 0.04 × 10²¹ V/m² where it is small.", "The remaining notes are on the crystal's structure and ground state.", "Only some starts reach its moments, and DFT often gives such a metal moments that the real one lacks, so this one's may not be real."]}, "run_times": {"this_property": ["r²SCAN single point with electric field gradients, 3 runs (18 atoms, spin-polarised): from 12 s (800 k-points) to 17 s (1,440 k-points) on 16 vCPUs (AMD EPYC), summing to 43 s.", "r²SCAN single point (18 atoms, 800 k-points, spin-polarised): 14 s on 16 vCPUs (AMD EPYC).", "Together these used 15 vCPU-minutes."]}}